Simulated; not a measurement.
{"formula": "Y2HgI2", "space_group": "R-3m", "property": "band gap", "method": {"name": "HSE06, without phonons or spin–orbit coupling, but for the values that name the coupling", "program": "dft", "known_error": "In our tests HSE06 closed several narrow gaps, of up to 0.3 eV, and an optical one of 0.75 eV. A zero can also be false where the real crystal has a lower symmetry."}, "notes": ["The calculation keeps the crystal's symmetry, so it could miss a gap that needs orbitals or charges to order, or atoms to pair."], "values": {"band_gap_eV": 0.0, "band_gap_with_spin_orbit_eV": 0.0}, "structure": {"cell": {"a": 4.102, "c": 33.827}, "sites": [["Y", "6c", 0, 0, 0.3886], ["Hg", "3a", 0, 0, 0], ["I", "6c", 0, 0, 0.2179]], "relaxed_in": "r²SCAN+rVV10", "starting_structure": "a calculated one from the Alexandria database"}, "ground_state": {"method": "r²SCAN+rVV10", "program": "dft", "energy_above_hull_meV_per_atom": 1, "band_gap_eV": 0.0, "band_gap_with_spin_orbit_eV": 0.0, "magnetic_order": "none"}, "notes_on_the_results": {"notes": ["When HSE06 is made self-consistent with spin–orbit coupling, there is still no gap."]}, "run_times": {"this_property": ["HSE06 single point with band energies (5 atoms, 100 k-points, bands at 4 k-points): 25 s on 16 vCPUs (Intel Xeon).", "r²SCAN+SOC single point with band energies (5 atoms, 169 k-points, with a search for the band edges over many further k-points): 13 s on 16 vCPUs (Intel Xeon).", "HSE06+SOC single point with band energies (5 atoms, 100 k-points, bands at 4 k-points): 2.7 min on 16 vCPUs (Intel Xeon).", "r²SCAN single point, 2 runs (5 atoms): 5 s (64 k-points) and 15 s (675 k-points) on 4 vCPUs (Intel Xeon).", "r²SCAN single point with band energies (5 atoms, 338 k-points, bands at 140 k-points): 31 s on 4 vCPUs (Intel Xeon).", "Together these used 57 vCPU-minutes."]}}